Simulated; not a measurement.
{"material": "amorphous Al₃₄Sn₃₂In₂₀Ga₁₄ oxide", "nominal_atomic_percent": {"Al": 12.78, "Ga": 5.26, "In": 7.52, "O": 62.41, "Sn": 12.03}, "how_its_cells_were_made": "The learned potential PET-MAD-S 1.6 cooled 6 melts of about 100 atoms (starting temperature 3400 to 4000 K) at 75 to 88 K/ps, with its pressure corrected to DFT's, to 45% of their starting temperature, and then to 300 K in a few ps. VASP, in r²SCAN+rVV10 without spin, then relaxed each glass's atoms and volume at 0 K. Springs kept the hot anions from pairing. So fast a quench leaves more disorder than a real glass has, and the composition may really crystallise or unmix.", "cell": "Number 2 of 6. One cell's values scatter about the glass's.", "atoms_in_the_cell": {"Al": 13, "Ga": 6, "In": 7, "O": 63, "Sn": 12}, "structure": {"method": "A learned potential's quench, last relaxed in r²SCAN+rVV10 by our DFT code.", "cubic_cell_side_angstrom": 10.68, "positions_angstrom": {"Al": [[7.35, 3.31, 4.43], [0.88, 7.11, 1.29], [4.39, 9.8, 8.91], [1.78, 7.39, 7.5], [5.49, 1.96, 3.08], [7.35, 9.99, 4.11], [4.87, 9.05, 4.48], [1.47, 4.76, 5.68], [9.29, 8.81, 10.35], [6.43, 1.33, 8.44], [9.48, 4.18, 6.33], [8.85, 1.1, 6.32], [10.28, 9.26, 5.98]], "Ga": [[0.03, 9.98, 3.12], [10.05, 5.56, 3.42], [8.66, 3.74, 8.9], [8.44, 8.01, 2.14], [9.66, 6.8, 8.14], [7.38, 6.36, 4.78]], "In": [[9.03, 1.83, 2.51], [1.98, 1.97, 3.87], [6.84, 6.52, 10.18], [7.49, 9.02, 7.2], [3.0, 6.2, 10.12], [5.28, 7.03, 2.24], [4.45, 1.16, 5.81]], "O": [[2.51, 7.66, 0.94], [0.7, 6.66, 8.63], [9.93, 7.7, 0.94], [3.4, 9.07, 3.36], [5.11, 2.18, 7.54], [1.02, 9.66, 1.6], [2.68, 3.85, 4.87], [5.63, 8.61, 8.26], [4.62, 3.61, 2.55], [3.96, 8.02, 5.59], [3.33, 7.3, 8.3], [6.99, 2.86, 9.06], [6.69, 0.49, 2.94], [10.35, 3.67, 9.68], [2.94, 9.81, 9.96], [0.65, 8.95, 4.52], [8.41, 7.72, 9.21], [5.81, 10.28, 5.33], [3.59, 6.3, 3.44], [3.97, 1.19, 3.7], [7.9, 9.34, 0.57], [5.1, 9.22, 1.19], [4.87, 3.62, 10.36], [1.22, 8.95, 6.99], [1.39, 1.35, 8.81], [6.09, 5.59, 3.74], [0.67, 3.9, 6.96], [8.53, 9.97, 5.47], [5.91, 5.75, 8.47], [7.19, 3.09, 2.64], [10.44, 9.9, 9.69], [10.54, 1.76, 0.93], [3.01, 4.57, 8.48], [8.42, 1.93, 4.73], [5.68, 2.84, 4.77], [2.1, 3.14, 10.48], [7.9, 4.66, 10.51], [1.94, 3.33, 2.3], [9.0, 2.7, 7.19], [7.21, 6.88, 1.47], [6.34, 8.47, 3.65], [2.66, 0.88, 1.17], [5.67, 0.24, 9.6], [8.8, 6.88, 3.7], [4.7, 5.09, 6.35], [7.61, 0.44, 7.54], [1.78, 6.47, 5.93], [3.69, 10.49, 7.44], [2.33, 1.42, 5.87], [0.1, 1.07, 3.57], [9.76, 4.12, 2.31], [8.88, 9.65, 2.97], [10.55, 4.73, 4.95], [7.86, 1.52, 0.62], [0.83, 6.68, 3.02], [5.29, 1.66, 1.25], [9.38, 7.98, 6.77], [1.19, 5.56, 0.48], [8.04, 4.64, 5.29], [6.73, 7.33, 6.17], [8.95, 5.19, 7.73], [4.86, 6.33, 0.32], [10.46, 0.29, 6.57]], "Sn": [[6.72, 3.21, 0.55], [1.0, 0.4, 10.65], [1.7, 0.17, 7.25], [3.53, 2.75, 1.09], [4.96, 4.02, 8.27], [0.47, 3.73, 0.94], [4.96, 7.01, 7.11], [2.26, 7.59, 4.26], [6.48, 10.67, 0.88], [1.38, 3.38, 8.67], [4.43, 4.63, 4.33], [3.15, 9.54, 1.31]]}}, "density": {"method": "The volume that VASP's r²SCAN+rVV10 gave after the learned potential's quench.", "known_error": "It was 4% from the measured density (root mean square) in 45 oxide glasses and dense films.", "g_per_cm3": 5.46}, "thermal_conductivity": {"method": "Calculated by the harmonic theory of Allen and Feldman, in r²SCAN+rVV10 without spin, by our plane-wave PAW DFT code. That relaxed the cell's atoms again at its volume, to 0.003 eV/Å, and found its force constants by perturbation theory, at 500 eV and Γ. They were interpolated to 4×4×4 wavevectors, with the long-ranged forces of the Born charges. A mode's diffusivity sums its couplings to the others by the heat flux, and we gave that sum's delta function a Gaussian's standard deviation of 1.2 meV, which is four spacings of the lower half of the modes. The modes have Bose–Einstein statistics, and the structure is frozen at every temperature. Anharmonicity, the long free paths of sound waves, any electrons' heat and a film's interfaces are left out.", "known_error": "It usually reads low, and it failed its check on films. For about 55 bulk oxide glasses at room temperature, it gave a median 0.8 of the measured value, and 0.65 to 1.1 for eight in ten. About a quarter of those were measured as diffusivities, which we multiplied by our own heat capacities. For 19 oxide and nitride films the median was 0.8 too, but that range was 0.5 to 1.6, and it predicted the changes between one laboratory's films no better than assuming none. In–Zn and In–Ga–Zn oxides read 0.45 to 0.75, and no oxide of Hf or Zr could be checked. Other temperatures are nearly unchecked, and the cold values can be much lower still, as Si₃N₄'s was at 100 K.", "cautions": ["Some of these results are doubtful; see the notes after them."], "at_300_k_w_per_m_k": 0.882, "along_x_y_and_z_at_300_k_w_per_m_k": [0.952, 0.808, 0.888], "by_temperature_w_per_m_k": {"100 K": 0.444, "150 K": 0.615, "200 K": 0.736, "250 K": 0.821, "300 K": 0.882, "400 K": 0.96, "500 K": 1.0, "600 K": 1.03}, "notes_on_the_results": {"cautions": ["In this cell, the Bragg reflections are near or over our limit for a glass, so there may be some crystalline order."]}}, "dielectric_response": {"method": "Perturbation theory in r²SCAN+rVV10 by our DFT code, on a shifted 2×2×2 mesh, with the ions' part from the harmonic modes at Γ. One soft mode can dominate that part in a cell.", "known_error": "These weren't themselves checked against measurements. In 356 oxide cells both constants were a median 2% above those of a method in VASP, whose static constant erred by about 25% against measured oxides. That one was 1.6 to 1.8 times too high for five of nine films with much La or Zr, and only 0.4 to 0.6 of the four highest measured constants, those of Nb₂O₅, SrTa₂O₆, LaLuO₃ and a bismuth borate.", "electronic_dielectric_constant": 3.7, "static_dielectric_constant": 11.6, "mean_born_charges_e": {"Al": 2.85, "Ga": 2.97, "In": 3.33, "O": -2.0, "Sn": 3.96}}, "run_times": ["r²SCAN+rVV10 relaxation, perturbation theory with a field and Allen–Feldman sums in our DFT code (101 atoms): 529 s on 16 vCPUs (AMD EPYC)."]}